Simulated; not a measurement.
{"formula": "Fe2Ir", "space_group": "C2/m", "property": "magnetic moments under pressure", "method": {"name": "r²SCAN, from cells of slightly less and more volume with the shape and atoms relaxed, at 0 K", "program": "dft", "known_error": "In our tests of r²SCAN on three strongly magnetic metals, the net moment's fall with pressure was within 12% of the measured one in two of them, but three times too small in YFe₂, and in 29 crystals whose d ln m/d ln V was 1 or more, another meta-GGA found no magnetic order in half, and typically differed by a factor of two in the rest."}, "notes": ["The values leave out spin–orbit coupling.", "The remaining notes are on the crystal's structure and ground state.", "r²SCAN puts the magnetic metals Cr, Fe and Co too low in energy beside many of their compounds, so one that has been made can seem unstable, most of all where that element is among its competing phases.", "The magnetic orders were compared without spin–orbit coupling, which is strong on Ir, and can change which is lowest.", "r²SCAN can give a metal moments that are too large, or that the real one lacks, and can choose the wrong order."], "structure": {"cell": {"a": 9.436, "b": 2.914, "c": 5.962, "beta": 107.79}, "sites": [["Fe", "2a", 0, 0, 0], ["Fe", "2c", 0, 0, 0.5], ["Fe", "4i", 0.3359, 0, 0.164], ["Ir", "4i", 0.3383, 0, 0.679]], "relaxed_in": "r²SCAN", "starting_structure": "a calculated one from the Alexandria database"}, "values": {"log_moment_slope_with_log_volume": 0.51, "hydrostatic_bulk_modulus_GPa": 224}, "ground_state": {"method": "r²SCAN", "program": "dft", "energy_above_hull_meV_per_atom": 62, "magnetic_order": "ferromagnetic"}, "notes_on_the_results": {"notes": ["With 2% less and more volume (steps of 0.02 in ln V), and the shape and atoms relaxed, in the same magnetic order, the pressure changes by +4.69 and −4.25 GPa, which is a bulk modulus of 224 GPa. Each 1% of volume changes a by 0.35%, b by 0.33% and c by 0.33%, and the angles too.", "The integral of the spin density's size, which is 2.41 μB per atom, changes by −1.01% when squeezed and by +1.02% when stretched, so d ln m/d ln V is 0.51. The net moment changes by −0.054 and +0.055 μB per formula unit.", "The remaining notes are on the crystal's structure and ground state.", "The crystal's relaxation began in space group Cm with 6 atoms in the primitive cell, and ended within 0.03 Å of the higher symmetry of space group C2/m.", "Another structure of this formula, one from Alexandria in space group Cmcm, lies 43 meV per atom below the crystal."]}, "run_times": {"this_property": ["r²SCAN relaxation in a fixed cell, 7 runs (6 atoms, 1,152 k-points, spin-polarised): from 17 s (2 steps) to 59 s (4 steps) on 16 vCPUs, summing to 4.7 min."]}}